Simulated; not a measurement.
{"formula": "Hg2Cd", "space_group": "I4/mmm", "property": "Bader charges", "method": {"name": "r²SCAN, with Bader's analysis of the density", "program": "our DFT code", "known_error": "In our tests on over 100 crystals, our DFT code's and VASP's mean charges of an element differed by 0.01 e in the median, and by about 0.3 e at most, in perchlorates, where our DFT code's match a calculation with all the electrons."}, "notes": ["A Bader charge is not an oxidation state: in a salt it's usually smaller, and in an alloy it also counts how the atoms share the space.", "Our own script averages the atoms' charges, and gives any maximum of the density on a bond between two like atoms of a non-metal or metalloid to those atoms.", "Electrons between the atoms, as in an electride, count as an atom's unless the density has a maximum there.", "The values leave out spin–orbit coupling."], "caution": "The crystal's structure or ground state is in some doubt; see the notes after the results.", "values": {"mean_charges_e": {"Hg": -0.2, "Cd": 0.4}, "mean_basin_volumes_Å3": {"Hg": 25.4, "Cd": 20.8}}, "structure": {"cell": {"a": 4.082, "c": 8.589}, "sites": [["Hg", "4e", 0, 0, 0.3328], ["Cd", "2a", 0, 0, 0]], "relaxed_in": "r²SCAN", "starting_structure": "a calculated one from the Materials Project"}, "ground_state": {"method": "r²SCAN", "program": "our DFT code", "energy_above_hull_meV_per_atom": 8, "magnetic_order": "none"}, "notes_on_the_results": {"notes": ["The remaining notes are on the crystal's structure and ground state.", "Learned potentials relaxed some other structures of this formula and put them higher, and DFT didn't calculate them, so one may still be lower."]}, "run_times": {"this_property": ["Our DFT code, r²SCAN single point with Bader charges (3 atoms, 3,200 k-points): 12 s on 4 vCPUs (AMD EPYC)."]}}